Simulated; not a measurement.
{"formula": "Al5C3N", "space_group": "P6_3/mmc", "property": "relaxed structure and formation energy", "method": {"name": "r²SCAN", "program": "dft", "known_error": "On alloys and other crystals with few anions or none in our tests, it missed measured formation enthalpies by 0.05 eV per atom and volumes by 1.5% on average. Its competing phases and elements may have used one too. Put on one zero, their energies agreed within 0.13 meV per atom in nine of ten, but about one magnetic run in fifty ended in another state."}, "notes": ["The hull is built from a list of measured and predicted phases of these elements, in the same method. Most of those were relaxed by a learned potential and then loosely by DFT, which in a few left the potential's cell as it was.", "A label such as Al1 counts that element's sites, in the structure's order.", "The formation energy is relative to fcc Al, graphite and N₂ molecules.", "The relaxed crystal is itself among the listed phases, one from the Materials Project.", "The gap in r²SCAN is typically 20 to 30% too narrow, by our tests."], "structure": {"cell": {"a": 3.328, "c": 20.806}, "sites": [["Al", "2c", "1/3", "2/3", 0.25], ["Al", "4e", 0, 0, 0.1541], ["Al", "4f", "1/3", "2/3", 0.0479], ["C", "2a", 0, 0, 0], ["C", "4f", "1/3", "2/3", 0.14], ["N", "2b", 0, 0, 0.25]], "relaxed_in": "r²SCAN", "before_relaxation": {"source": "a measured one from the Crystallography Open Database", "space_group": "P6_3mc", "cell": {"a": 3.28, "c": 21.55}, "sites": [["Al", "2a", 0, 0, 0], ["Al", "2a", 0, 0, 0.1944], ["Al", "2b", "1/3", "2/3", 0.0903], ["Al", "2b", "1/3", "2/3", 0.3056], ["Al", "2b", "1/3", "2/3", 0.8944], ["C", "2a", 0, 0, 0.3514], ["C", "2b", "1/3", "2/3", 0.2194], ["C", "2b", "1/3", "2/3", 0.9833], ["N", "2a", 0, 0, 0.1]]}}, "values": {"formation_energy_eV_per_atom": -0.487, "energy_above_hull_meV_per_atom": 47, "cohesive_energy_eV_per_atom": 5.55, "band_gap_eV": 1.84, "gap_is_direct": false, "least_direct_gap_eV": 2.56, "density_g_per_cm3": 3.08, "volume_Å3_per_atom": 11.09, "magnetic_order": "none", "dimensions_of_bonding": 3, "is_polar": false, "nearest_neighbours_Å": {"Al–C": 1.92, "Al–N": 1.92}, "neighbours": {"Al1": "3 N at 1.92 Å and 2 C at 2.29 Å [AlN₃C₂ trigonal bipyramid]", "Al2": "3 C at 1.94 Å and 1 N at 2.00 Å [AlC₃N, with angles of 99 and 118°]", "Al3": "4 C (1 at 1.92 and 3 at 2.16 Å) [AlC₄ tetrahedron, uneven bonds, angles 101 to 117°]", "C1": "6 Al at 2.16 Å", "C2": "5 Al (1 at 1.92, 3 at 1.94 and 1 at 2.29 Å)", "N": "5 Al (3 at 1.92 and 2 at 2.00 Å)"}, "shortest_distances_of_other_pairs_Å": {"Al–Al": 2.77}, "lowest_mixture_of_other_formulas": [{"formula": "Al4C3", "space_group": "R-3m", "share_of_atoms": 0.778, "formation_energy_eV_per_atom": -0.22, "structure_is_from": "the Materials Project"}, {"formula": "AlN", "space_group": "P6_3mc", "share_of_atoms": 0.222, "formation_energy_eV_per_atom": -1.631, "structure_is_from": "the Materials Project"}], "energy_above_that_mixture_meV_per_atom": 47}, "measured": ["Measured at an unlisted temperature, in space group P6_3mc: a = 3.280 Å and c = 21.550 Å (Zeitschrift für Physikalische Chemie, Abteilung A: Chemische Thermodynamik, Kinetik, Elektrochemie, Eigenschaftslehre 175, 127, 1935; COD 1010635). Cells that old were often given in kX units, and so may be 0.2% too short. The relaxed volume is 0.6% smaller. The relaxed crystal is more symmetric than the measured one: its cell's shape differs by strains of up to 3.3%, and its atoms are displaced by up to 0.23 Å.", "Measured on Al5C3N (alloy, P63/mmc): band gap 2.2 eV.", "Measured on Al5C3N (P63mc): density 3.039 g/cm³ (X-ray density, X-ray diffraction).", "Measured on Al5C3N (P63mc): volume 11.22 Å³/atom (diffraction)."], "notes_on_the_results": {"notes": ["DFT reaches this structure both by itself and after a learned potential has taken the relaxation's first steps. No distortion of lower symmetry was looked for, except any that an order of spins or orbitals brings, so the crystal may be unstable against one.", "The crystal's relaxation began in space group P6_3mc with 18 atoms in the primitive cell, and ended within 0.03 Å of the higher symmetry of space group P6_3/mmc.", "Through its 2 C and 3 N, Al1 shares edges with 6 Al, and corners with 8 Al (Al–N/C–Al 120 to 180°). Through its 3 C and 1 N, Al2 shares edges with 3 Al, and corners with 10 Al (Al–C/N–Al 99 to 180°). Through its 4 C, Al3 shares edges with 3 Al, and corners with 13 Al (Al–C–Al 99 to 180°).", "Another structure of this formula, a measured one (COD 2310415) in space group P6_3mc, lies 8 meV per atom above the crystal.", "No moments survive from a start with parallel spins.", "The band gap is indirect, from Γ to M. The least direct gap lies at M."]}, "run_times": {"relaxation_and_ground_state": ["r²SCAN single point, 2 runs (18 atoms, 98 k-points, spin-polarised): 14 to 17 s each on 4 vCPUs (Intel Xeon 6975P-C).", "r²SCAN single point (18 atoms, 242 k-points): 5 s on 16 vCPUs (AMD EPYC).", "r²SCAN relaxation (18 atoms, 98 k-points, 7 steps): 4 s on one H100 GPU.", "r²SCAN relaxation (18 atoms, 98 k-points, 6 steps): 14 s on 16 vCPUs (AMD EPYC).", "r²SCAN single point with band energies, 2 runs (18 atoms, 98 k-points): 8 s (bands at 26 k-points) and 12 s (bands at 47 k-points) on 4 vCPUs (AMD EPYC).", "Together these used 8.5 vCPU-minutes and 4 s of an H100."]}}